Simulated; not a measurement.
{"formula": "UOAt", "space_group": "P4/nmm", "property": "refractive index and optical absorption", "method": {"name": "r²SCAN+rVV10 by independent particles, moved to HSE06's gap, without excitons, local fields, phonons or spin–orbit coupling", "program": "dft", "known_error": "We have no test on magnets, and in our tests on 54 other crystals with direct gaps over 1.2 eV, it missed the refractive index measured below the gap by 3% on average."}, "notes": ["Spin–orbit coupling, which is left out, splits a partly filled f shell, and may change the gap and this spectrum markedly.", "The onsets share the error of HSE06's gap. We have no test on such magnets, and in our tests on four magnetic dioxides of actinides HSE06 missed the measured gap by 0.3 eV on average.", "Coordinates of k are in the reciprocal axes of the conventional cell.", "The remaining notes are on the crystal's structure and ground state.", "Nearly all the compounds of At from which the hull is built are copies of like elements' compounds, so a missing competing phase is likelier than usual.", "Spin–orbit coupling, left out unless a result names it, is strong in At. In our r²SCAN tests it raised four astatides' formation energies by 0.2 eV per At atom, lowered KAtF₄'s by as much, and narrowed the astatides' gaps by up to 0.9 eV.", "A partly filled 5f shell has several states in r²SCAN, and a calculation can end in one that is up to 0.1 eV per atom above the lowest, with another gap and another ranking of the magnetic orders.", "The ground state's moments on uranium are the spins alone, without the orbital moments that spin–orbit coupling brings. The real moments on uranium, and their order, may be quite different, or they may vanish.", "r²SCAN puts the filled 5f levels of uranium too high and the empty ones too low, so the real gap may be much wider than r²SCAN's.", "With spin–orbit coupling a gap in r²SCAN+rVV10 is usually too narrow, so it needn't be nearer the real one than the gap without.", "r²SCAN+rVV10 can choose the wrong magnetic order, or give one to a crystal that really has none."], "caution": "The crystal's structure or ground state is in some doubt; see the notes after the results.", "structure": {"origin_choice": 2, "cell": {"a": 4.071, "c": 9.523}, "sites": [["U", "2c", 0.25, 0.25, 0.1271], ["O", "2a", 0.75, 0.25, 0], ["At", "2c", 0.25, 0.25, 0.6697]], "relaxed_in": "r²SCAN+rVV10", "starting_structure": "a guess, made by putting other elements into another crystal's structure, with its cell estimated from like compounds, by learned potentials and a fit to DFT's volumes"}, "values": {"refractive_index_at_long_wavelengths": 2.59, "electronic_permittivity": 6.69, "refractive_index_at_589_nm": 2.86, "refractive_index_at_589_nm_by_polarisation": {"across c": 2.86, "along c": 2.9}, "birefringence_at_long_wavelengths": 0.263, "birefringence_at_589_nm": 0.045, "abbe_number": null, "onset_of_direct_absorption_at_1_per_μm_eV": 1.65, "onset_above_band_gap_eV": 0.22, "onset_of_direct_absorption_at_10_per_μm_eV": 1.76, "direct_absorption_at_589_nm_per_μm": 15, "efficiency_of_an_ideal_solar_cell_0.5_μm_thick_by_direct_absorption_percent": 24.9}, "ground_state": {"method": "r²SCAN+rVV10", "program": "dft", "energy_above_hull_meV_per_atom": 0, "magnetic_order": "ferromagnetic", "kind_of_order_is_decided_in_this_method": false}, "notes_on_the_results": {"notes": ["Every transition is moved up by 0.92 eV, which makes the least direct gap 1.65 eV, as in HSE06. The band gap in HSE06 is 1.43 eV, and without phonons nothing is absorbed between the two.", "The transition across r²SCAN+rVV10's least direct gap, at a point near k = (0.4, 0.4, 0), is weak: its Kane energy 2|p|²/m is 0.26 eV, as a mean over polarisations (0.33 across c and 0.10 along c). No transition at that point up to 3.0 eV higher has a mean Kane energy of 1 eV.", "The polarisations' onsets lie close together: their spread, from where one reaches 1 per μm to where all do, is 0.02 eV.", "Up to 9 eV, the mean ε₂, smoothed by 0.1 eV, has peaks of 4.9 at 2.4 eV, 8.0 at 6.1 eV and 6.9 at 7.7 eV.", "Light of 589 nm lies above the direct gap, so the index there is the real part of a complex one, which we haven't tested and which can change fast with the wavelength. The mean index doesn't rise from 656 nm to 486, where it is 2.86 and 2.44, so it has no Abbe number.", "Sunlight (AM1.5G) offers 31.6 mA/cm² above the band gap of 1.43 eV, of which a film 500 nm thick on a mirror, with no reflection at its front, absorbs 24.0 by direct transitions. With only the radiative loss of a perfect absorber with that gap, a film's efficiency would be 24.9%. That is as uncertain as the absorption near the edge.", "The shift exceeds the gap that it corrects, so the strength of the absorption near the edge is uncertain. Where that absorption is strong, the index is uncertain too, even at long wavelengths. In a magnet one shift for all transitions is crude, and those within an ion's own shell, which colour many such crystals, are missing. Its magnetic order, with its orbitals, has less symmetry than the given structure, and so adds to any difference between polarisations. Domains, or warmth, would average that part out. Local fields would lower the index and the absorption most for light polarised perpendicular to its layers. In our tests on four layered semiconductors, that index less the one within the layers was 0.2 to 0.6 too high, so a large birefringence may be half the real one, and a small one many times too small or of the wrong sign. With uranium and At, spin–orbit coupling could lower the edge by anything from almost nothing to about 1.2 eV, and no value from this spectrum is corrected for that. If p, d or f levels of uranium and At form a band edge, spin–orbit coupling mixes them, which can brighten a weak or forbidden transition, though not one that parity forbids. r²SCAN+rVV10 misplaces the f levels of uranium, so the transitions from or to them are unreliable.", "The remaining notes are on the crystal's structure and ground state.", "The magnetic order is undecided, since an order that lay near or below parallel spins in rougher runs has no final run on this structure.", "A distortion to a lower symmetry strains the crystal by up to 0.3% and shifts atoms by up to 0.03 Å, which is averaged out in the structure that is given."]}, "run_times": {"this_property": ["HSE06 single point with band energies, 2 runs (6 atoms, 75 k-points, bands at 9 k-points, spin-polarised): 7.5 to 10 min each on 16 vCPUs (Intel Xeon).", "PBEsol+U single point, 2 runs (6 atoms, 18 k-points, spin-polarised): 29 s to 2.6 min each on 4 vCPUs (Intel Xeon).", "PBEsol+U search for the lowest filling of the orbitals (6 atoms, 18 k-points, spin-polarised, light settings): 2.8 min on 4 vCPUs (Intel Xeon).", "r²SCAN+rVV10 single point with independent-particle optics (6 atoms, 252 k-points, 54 empty bands, k·p interpolation between the k-points, spin-polarised): 8.0 min on 16 vCPUs (Intel Xeon).", "r²SCAN+rVV10 single point with independent-particle optics (6 atoms, 252 k-points, 1 k-point for the optics, 34 empty bands, spin-polarised): 15 min on 4 vCPUs (Intel Xeon).", "Together these used 8.3 vCPU-hours."]}}